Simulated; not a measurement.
{"formula": "InSnICl2", "space_group": "P1", "property": "refractive index and optical absorption", "method": {"name": "r²SCAN+rVV10 by independent particles, moved to HSE06's gap, without excitons, local fields, phonons or spin–orbit coupling", "program": "dft", "known_error": "In our tests on 54 crystals with direct gaps over 1.2 eV, it missed the refractive index measured below the gap by 3% on average, while Abbe numbers were about a quarter too high, and absorption near the edge was often only half the measured."}, "notes": ["Local fields would lower the index and the absorption most for light polarised perpendicular to its layers. In our tests on four layered semiconductors, that index less the one within the layers was 0.2 to 0.6 too high, so a large birefringence may be half the real one, and a small one many times too small or of the wrong sign.", "The onsets share the error of HSE06's gap. In our tests on 31 oxides and halides of Zn, Cd, Ga, In, Ge, Sn or Sb, HSE06's gap was nearly always narrower than the measured one, by 0.55 eV on average.", "If this is a halide perovskite, its gap with the coupling is far too narrow: in our tests by 0.5 eV with germanium, and in static cubic cells by 1.1 to 2.1 with tin and 1.5 with lead.", "Coordinates of k are in the reciprocal axes of the conventional cell.", "The remaining notes are on the crystal's structure and ground state.", "The gap of a halide in r²SCAN+rVV10 is typically 25 to 35% too narrow, by our tests.", "With spin–orbit coupling a gap in r²SCAN+rVV10 is usually too narrow, so it needn't be nearer the real one than the gap without."], "caution": "Some of these results are doubtful; see the notes after them.", "structure": {"cell": {"a": 5.546, "b": 5.531, "c": 6.247, "alpha": 69, "beta": 106.78, "gamma": 85.41}, "sites": [["In", "1a", 0, 0, 0], ["Sn", "1a", 0.5484, 0.2451, 0.4027], ["I", "1a", 0.3137, 0.4915, 0.869], ["Cl", "1a", 0.5463, 0.7987, 0.3291], ["Cl", "1a", 1.006, 0.2336, 0.3576]], "relaxed_in": "r²SCAN+rVV10", "starting_structure": "a calculated one, made by putting other elements into a structure from the Materials Project or the Crystallography Open Database and relaxing it with the learned potential PET-OMat"}, "values": {"refractive_index_at_long_wavelengths": 2.38, "electronic_permittivity": 5.65, "refractive_index_at_589_nm": 2.61, "refractive_index_at_589_nm_by_polarisation": {"at 30° from a": 2.48, "at 16° from b": 2.51, "at 47° from c": 2.82}, "birefringence_at_long_wavelengths": 0.202, "birefringence_at_589_nm": 0.334, "abbe_number": 6.5, "onset_of_direct_absorption_at_1_per_μm_eV": 2.85, "onset_above_band_gap_eV": 0.21, "onset_of_direct_absorption_at_10_per_μm_eV": 3.11, "direct_absorption_at_589_nm_per_μm": 0, "efficiency_of_an_ideal_solar_cell_0.5_μm_thick_by_direct_absorption_percent": 5.8}, "ground_state": {"method": "r²SCAN+rVV10", "program": "dft", "energy_above_hull_meV_per_atom": 81, "magnetic_order": "none"}, "notes_on_the_results": {"notes": ["Every transition is moved up by 0.39 eV, which makes the least direct gap 2.85 eV, as in HSE06. The band gap in HSE06 is 2.63 eV, and without phonons nothing is absorbed between the two.", "The transition across r²SCAN+rVV10's least direct gap, at a point near k = (0.5, 0.44, 0.22), is allowed: its Kane energy 2|p|²/m is 1.81 eV, as a mean over polarisations.", "The polarisations' onsets lie close together: their spread, from where one reaches 1 per μm to where all do, is 0.04 eV.", "Up to 10 eV, the mean ε₂, smoothed by 0.1 eV, has peaks of 7.6 at 3.4 eV, 8.5 at 4.6 eV and 8.9 at 5.2 eV.", "Sunlight (AM1.5G) offers 4.7 mA/cm² above the band gap of 2.63 eV, of which a film 500 nm thick on a mirror, with no reflection at its front, absorbs 2.7 by direct transitions. With only the radiative loss of a perfect absorber with that gap, a film's efficiency would be 5.8%.", "Spin–orbit coupling, which is left out, narrows the least direct gap by 0.25 eV, and may move the onsets by as much. The Abbe number would be lower, with the edge so near to blue light.", "The remaining notes are on the crystal's structure and ground state.", "The crystal's relaxation moved far from the starting structure."]}, "run_times": {"this_property": ["HSE06 single point with band energies (5 atoms, 4×4×4 k-mesh, bands at 4 k-points): 30 s on 16 vCPUs (Intel Xeon).", "r²SCAN+rVV10 single point with independent-particle optics (5 atoms, 100 k-points, 59 bands, k·p interpolation between the k-points): 74 s on 4 vCPUs (Intel Xeon).", "r²SCAN+rVV10 single point with independent-particle optics (5 atoms, 100 k-points, 1 k-point for the optics, 11 empty bands): 51 s on 4 vCPUs (Intel Xeon).", "Together these used 16 vCPU-minutes."]}}